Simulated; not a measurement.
{"formula": "CsSrAsCl6", "space_group": "P312", "property": "effective masses", "method": {"name": "r²SCAN+rVV10 without spin–orbit coupling or phonons, as the bare bands' conductivity masses, averaged over each edge's carriers at 300 K", "program": "The DFT code and BoltzTraP2 26.3.1", "known_error": "We have no test on bands as narrow as its holes', whose masses depend strongly on the functional, and whose real carriers often hop as small polarons, while in our tests the electrons' masses of 12 semiconductors were 8% off HSE06's."}, "notes": ["A carrier's mass is the harmonic mean over directions.", "The distance to the next band is the least at one k-point, among the states within 0.1 eV of the edge.", "Coordinates of k are in the reciprocal axes of the conventional cell.", "The remaining notes are on the crystal's structure and ground state.", "The gap of a halide in r²SCAN+rVV10 is typically 25 to 35% too narrow, by our tests."], "values": {"electron_mass_mₑ": 1.9, "electron_masses_by_direction_mₑ": {"in the ab plane": 2.3, "along c": 1.4}, "electron_density_of_states_mass_mₑ": 2.7, "effective_density_of_conduction_states_at_300_K_per_cm3": 1.1e+20, "conduction_bottom_at": "near k = (0.33, 0.33, 0.29)", "distance_to_the_next_conduction_band_eV": 0.19, "hole_mass_mₑ": 15, "hole_masses_by_direction_mₑ": {"in the ab plane": 24, "along c": 8.3}, "hole_density_of_states_mass_mₑ": 14, "effective_density_of_valence_states_at_300_K_per_cm3": 1.3e+21, "valence_top_at": "A", "distance_to_the_next_valence_band_eV": 0.84}, "structure": {"cell": {"a": 7.075, "c": 7.373}, "sites": [["Cs", "1a", 0, 0, 0], ["Sr", "1d", "1/3", "2/3", 0.5], ["As", "1f", "2/3", "1/3", 0.5], ["Cl", "6l", 0.3884, 0.0392, 0.7006]], "relaxed_in": "r²SCAN+rVV10", "starting_structure": "a calculated one from the Alexandria database"}, "ground_state": {"method": "r²SCAN+rVV10", "program": "dft", "energy_above_hull_meV_per_atom": 118, "magnetic_order": "none"}, "run_times": {"this_property": ["r²SCAN+rVV10 single point with band energies, 3 runs (9 atoms, 48 k-points): from 16 s (bands at 1 k-point) to 23 s (bands at 44 k-points) on 4 vCPUs (Intel Xeon), summing to 56 s.", "r²SCAN+rVV10 single point with band energies, 3 runs (9 atoms, 48 k-points): from 16 s (bands at 191 k-points) to 41 s (bands at 320 k-points) on 16 vCPUs (Intel Xeon), summing to 79 s.", "BoltzTraP2, band interpolation and Boltzmann transport (9 atoms, 4 bands, 228 irreducible k-points): 3 s on 4 vCPUs (AMD EPYC).", "Together these used 25 vCPU-minutes."]}}